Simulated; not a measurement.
{"formula": "IrF3", "space_group": "Fd-3m", "property": "refractive index and optical absorption", "method": {"name": "r²SCAN by independent particles, moved to HSE06's gap, without excitons, local fields, phonons or spin–orbit coupling", "program": "dft", "known_error": "In our tests on 54 crystals with direct gaps over 1.2 eV, it missed the refractive index measured below the gap by 3% on average, while Abbe numbers were about a quarter too high, and absorption near the edge was often only half the measured."}, "notes": ["If p, d or f levels of Ir form a band edge, spin–orbit coupling mixes them, which can brighten a weak or forbidden transition, though not one that parity forbids.", "If this gap lies between the filled and the empty d levels of Ir, excitations within that shell can absorb light far below it.", "The onsets share the error of HSE06's gap. We have no test on such crystals, and in our tests on nine compounds of Pd, Pt or Ir without moments, none an oxide, fluoride or chloride, HSE06 missed the measured gap by 0.3 eV on average, either way.", "The remaining notes are on the crystal's structure and ground state.", "In our tests on compounds of Rh, Ir, Pd, Pt or Au with oxygen or a halogen, the gap in r²SCAN was typically 30 to 50% narrower than HSE06's, which may itself be too wide.", "With spin–orbit coupling a gap in r²SCAN is usually too narrow, so it needn't be nearer the real one than the gap without."], "caution": "Some of these results are doubtful; see the notes after them.", "values": {"refractive_index_at_long_wavelengths": 1.74, "electronic_permittivity": 3.01, "refractive_index_at_589_nm": 1.79, "abbe_number": 17, "onset_of_direct_absorption_at_1_per_μm_eV": 3.59, "onset_above_band_gap_eV": 0.1, "onset_of_direct_absorption_at_10_per_μm_eV": 4.19, "direct_absorption_at_589_nm_per_μm": 0, "efficiency_of_an_ideal_solar_cell_0.5_μm_thick_by_direct_absorption_percent": 0.9}, "structure": {"origin_choice": 2, "cell": {"a": 10.303}, "sites": [["Ir", "16c", 0, 0, 0], ["F", "48f", 0.3316, 0.125, 0.125]], "relaxed_in": "r²SCAN", "starting_structure": "a calculated one from the Open Quantum Materials Database"}, "ground_state": {"method": "r²SCAN", "program": "dft", "energy_above_hull_meV_per_atom": 26, "magnetic_order": "none"}, "notes_on_the_results": {"notes": ["Every transition is moved up by 1.60 eV, which makes the least direct gap 3.51 eV, as in HSE06. The band gap in HSE06 is 3.49 eV, and without phonons nothing is absorbed between the two.", "The transition across r²SCAN's least direct gap, at Γ, is forbidden or nearly so: its Kane energy 2|p|²/m is under 0.01 eV. No transition at that point up to 3.0 eV higher has a mean Kane energy of 1 eV.", "Up to 11 eV, the mean ε₂, smoothed by 0.1 eV, has peaks of 5.0 at 4.8 eV and 4.2 at 9.9 eV.", "Spin–orbit coupling, which is left out, narrows the least direct gap by 0.40 eV, and may move the onsets by as much. A solar cell's efficiency could be far from this one.", "The remaining notes are on the crystal's structure and ground state.", "The crystal lies 26 meV per atom above another structure of this formula, a measured one (COD 2310601) in space group R-3c."]}, "run_times": {"this_property": ["HSE06 single point (16 atoms, 4×4×4 k-mesh): 14 s on 16 vCPUs (AMD EPYC).", "r²SCAN single point with independent-particle optics (16 atoms, 4×4×4 k-mesh, 152 bands, k·p interpolation between the k-points): 38 s on 4 vCPUs (AMD EPYC).", "r²SCAN single point with independent-particle optics (16 atoms, 4×4×4 k-mesh, 1 k-point for the optics, 45 empty bands): 10 s on 4 vCPUs (AMD EPYC).", "Together these used 6.9 vCPU-minutes."]}}